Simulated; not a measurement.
{"formula": "Sc2CuAu3", "space_group": "P4mm", "property": "optical response and colour of a metal", "method": {"name": "r²SCAN", "program": "dft", "known_error": "In our tests on 21 metals, its reflectance near 633 nm missed the measured one by 4 percentage points in the median, but by 19 to 28 in copper, TiN and AuAl₂, and in an earlier test by 38 in VN."}, "notes": ["The spectrum is that of independent particles, without local fields or spin–orbit coupling. The free electrons' damping isn't calculated, but taken as 0.1 eV. The transitions between bands are smeared by 0.1 eV, and their lifetimes, which would smooth peaks and dips, are left out.", "A reflectance is a flat surface's at normal incidence, and the colour is that of its mirror reflection in daylight. They and ε are means over polarisations. The film is free-standing and has that mean ε, and the sunlight is AM1.5G. The sphere is far smaller than the wavelength, and a value for a range is a mean over photon energy. The dip is the lowest clear local minimum from 390 to 750 nm, and its place is only rough.", "r²SCAN puts the filled d bands of Au too high, so any transitions from them begin too low, in a true metal by some tenths of an eV.", "The lowest plasmon is taken as the first energy at which ε₁ rises through zero with an ε₂ under 2, or under 5 if that zero is sharp. The strongest peak of energy loss can lie far higher. Over 8 eV ε₁ often grazes zero, so the plasmon can be many eV wide, and another zero could have counted. Its energy hasn't been tested against measurement."], "values": {"unscreened_plasma_energy_of_free_electrons_eV": 4.32, "least_unscreened_plasma_energy_over_polarisations_eV": 3.47, "polarisation_of_plasmon_and_onset": "across c", "lowest_plasmon_eV": 11.66, "interband_onset_eV": null, "reflectance_percent": {"450 nm": 48, "550 nm": 51, "633 nm": 46, "650 nm": 45}, "permittivity_at_633_nm": {"ε1": 11, "ε2": 17}, "dip_in_reflectance": {"wavelength_nm": 700, "reflectance_percent": 43}, "interband_ε2": {"0.5 eV": 14, "0.75 eV": 8.8, "1 eV": 8.9, "1.25 eV": 12, "1.5 eV": 18, "2 eV": 18, "3 eV": 9.8, "5 eV": 9.4}, "colour_CIELAB": {"L*": 76, "a*": -4, "b*": 2, "C*": 4}, "sunlight_absorbed_by_an_opaque_piece_percent": 51, "daylight_through_a_10_nm_film_percent": 23, "width_of_hyperbolic_range_eV": 0.0, "absorption_of_a_small_sphere_in_water_um2_per_um3": {"400 to 700 nm": 15, "700 to 1350 nm": 6.9}, "mean_interband_ε2_from_800_to_2500_nm": 11}, "structure": {"cell": {"a": 3.489, "c": 8.633}, "sites": [["Sc", "1a", 0, 0, 0], ["Sc", "1b", 0.5, 0.5, 0.4942], ["Cu", "1a", 0, 0, 0.3269], ["Au", "1a", 0, 0, 0.647], ["Au", "1b", 0.5, 0.5, 0.1747], ["Au", "1b", 0.5, 0.5, 0.8363]], "relaxed_in": "r²SCAN", "starting_structure": "a calculated one from the Open Quantum Materials Database"}, "ground_state": {"method": "r²SCAN", "program": "dft", "energy_above_hull_meV_per_atom": 2, "magnetic_order": "none"}, "notes_on_the_results": {"notes": ["The free electrons' plasma energy is 4.32 eV (4.7 across c and 3.5 along c). The plasmon is given for light polarised across c, where the crystal conducts best. That polarisation's ε₁ first rises through zero at 1.03 eV, but with an ε₂ of 10 that is too damped to count as a plasmon. The lowest zero that is sharp, or has little loss, is the plasmon at 11.66 eV.", "Up to 8 eV, the mean ε₂ of the transitions between bands has local peaks of 21 at 2.2 eV, 13 at 4.2 eV and 11 at 5.9 eV. For light polarised across c, the ε₂ of the transitions between bands is already over 1 at 0.3 eV, the lowest energy that is looked at, so no onset is given. A clear window, in which it stays under 1 just above the plasmon, is looked for only where the plasmon lies under 5 eV.", "Between 0.5 and 5 eV, a small sphere of it in water absorbs with its most prominent peak at 0.98 eV, where its cross-section for each volume is 9.1 μm² per μm³ and ε is −2.7 + 10i for the polarisation that absorbs most. By 5 eV that cross-section has risen further, to 56. The sphere's plasmon needs ε₁ near −3.5 and a small ε₂.", "From 2.61 eV to 3.17 eV, ε₁ is negative for one polarisation and positive for another, and that is the widest of several such stretches. But to count as hyperbolic it has to be larger in size than ε₂ in both, and no such range is 0.05 eV wide. Within that stretch it comes nearest at 2.99 eV, where ε is 3.5 + 10i across c and −3.0 + 8.8i along c."]}, "run_times": {"this_property": ["r²SCAN single point with independent-particle optics (6 atoms, 588 k-points, 147-point k-mesh for the optics, 92 bands, k·p interpolation between the k-points): 40 s on 4 vCPUs (AMD EPYC)."]}}